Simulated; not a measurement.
{"formula": "RbFe2AuCl8", "space_group": "P-1", "property": "effective masses", "method": {"name": "r²SCAN+U+rVV10 without spin–orbit coupling or phonons, as the bare bands' conductivity masses, averaged over each edge's carriers at 300 K", "program": "The DFT code and BoltzTraP2 26.3.1"}, "notes": ["A carrier's mass is the harmonic mean over directions.", "The distance to the next band is the least at one k-point, among the states within 0.1 eV of the edge.", "Spin–orbit coupling on its heavy atoms can change the masses markedly.", "The moments are held in their order, which a real crystal may have lost at 300 K. Another order, even of nearly the same energy, can halve or double a heavy mass.", "Values are capped at 50 mₑ. A heavier mass is only rough, and the interpolation's noise can make it far too light.", "These masses can depend strongly on the U, and with the same U two codes differed by a quarter in one of our tests. Real carriers in such a crystal may hop as small polarons, which are left out.", "The remaining notes are on the crystal's structure and ground state.", "In our tests on five chlorides and bromides, the gap in r²SCAN with a U was up to 1.5 eV too narrow.", "With spin–orbit coupling a gap in r²SCAN+U+rVV10 is usually too narrow, so it needn't be nearer the real one than the gap without.", "r²SCAN+U+rVV10 can choose the wrong magnetic order, or give one to a crystal that really has none."], "caution": "Some of these results are doubtful; see the notes after them.", "values": {"electron_mass_mₑ": 31, "electron_masses_by_direction_mₑ": {"at 4° from [110]": 14, "at 3° from [1−10]": 50, "at 2° from the normal to the ab plane": "over 50"}, "electron_density_of_states_mass_mₑ": 17, "effective_density_of_conduction_states_at_300_K_per_cm3": 1.7e+21, "distance_to_the_next_conduction_band_of_its_spin_eV": 0.0, "hole_mass_mₑ": 4.7, "hole_masses_by_direction_mₑ": {"at 25° from [1−11]": 2.3, "at 12° from [11−1]": 6.4, "at 19° from [011]": 23}, "hole_density_of_states_mass_mₑ": 6.9, "effective_density_of_valence_states_at_300_K_per_cm3": 4.6e+20, "distance_to_the_next_valence_band_of_its_spin_eV": 0.05}, "structure": {"cell": {"a": 6.853, "b": 6.913, "c": 8.385, "alpha": 68.11, "beta": 85.13, "gamma": 67}, "sites": [["Rb", "1a", 0, 0, 0], ["Fe", "2i", 0.2054, 0.5907, 0.6763], ["Au", "1f", 0.5, 0, 0.5], ["Cl", "2i", 0.0986, 0.2799, 0.2156], ["Cl", "2i", 0.1774, 0.6605, 0.4015], ["Cl", "2i", 0.3769, 0.2314, 0.8263], ["Cl", "2i", 0.3893, 0.7738, 0.7379]], "relaxed_in": "r²SCAN+U+rVV10 (U = 2.5 eV on Fe)", "starting_structure": "a calculated one from the Alexandria database"}, "ground_state": {"method": "r²SCAN+U+rVV10", "program": "dft", "energy_above_hull_meV_per_atom": 77, "magnetic_order": "antiferromagnetic"}, "notes_on_the_results": {"notes": ["Electrons: 13.6 mₑ at 4° from [110], 49.7 at 3° from [1−10] and 280 at 2° from the normal to the ab plane, with a harmonic mean of 30.9. Their density-of-states mass, with all bands and valleys, is 16.8 mₑ. At the edge's own wavevector, the next band of its spin lies 0.06 eV higher. Among the states within 0.1 eV of the edge, that vertical distance falls to zero.", "The magnetic cell is twice as large as the crystal's primitive cell. That folds the bands, so the next band can be the same one, brought from another wavevector.", "The remaining notes are on the crystal's structure and ground state.", "The crystal's relaxation began in space group C2/m with 12 atoms in the primitive cell, and didn't keep that symmetry."], "on_the_method": {"known_error": "We have no test on magnets or on bands as narrow as its electrons' and holes', whose masses depend strongly on the functional and the U, and whose real carriers often hop as small polarons."}}, "run_times": {"this_property": ["r²SCAN+U+rVV10 single point with band energies, 6 runs (24 atoms, 72 k-points, spin-polarised): from 33 s (bands at 46 k-points) to 4.9 min (bands at 320 k-points) on 16 vCPUs, summing to 18 min.", "BoltzTraP2, band interpolation and Boltzmann transport (24 atoms, 24 bands, 549 irreducible k-points): 12 s on 4 vCPUs (AMD EPYC).", "Together these used 4.7 vCPU-hours."]}}